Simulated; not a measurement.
{"formula": "Ca3Y2UAs6", "space_group": "C2/m", "property": "orbital make-up of the electronic states", "method": {"name": "r²SCAN+rVV10, with Löwdin's projections of the states", "program": "our DFT code", "known_error": "In our tests on 61 crystals, our DFT code and VASP agreed within 0.05 eV on a centre and 1 point on a share nine times in ten, but another choice of orbitals often changes a share by 10 to 60% of itself, and typically moves a centre by 0.1 eV, or by 0.3 for an early metal's d and 0.7 for a metal's p."}, "notes": ["Our DFT code projects the states on free atoms' orbitals, made orthogonal by Löwdin's method, and our own script averages over energy, so counts and shares are approximate.", "A shell's centre is the mean energy of the middle 80% of its filled states, over all its element's atoms, and its marks are the means around their 10% and 90% points. Its count includes its share of the bonds, so a formally empty shell has one too.", "Energies are from the valence-band top, and states are counted down to −12 eV, or −17 for Y 4d, U 6d, As 4s and As 4p. A shell may have gaps between its marks, so its centre is a mean and needn't be a level. Weight in a distant band can pull a mark far out, and the centre too.", "In reality the 5f states of U are much changed by spin–orbit coupling and by correlation, which are left out, so their figures are only a rough guide.", "The shares of the highest filled and the lowest empty state are means over any states that are degenerate with them. Those within 0.3 eV can differ, since a flatter band nearby can outweigh that state.", "The rest of the states lies in shells that aren't named, such as most elements' outer s, or in no orbital, as between the atoms. Most metals' empty p shells aren't projected on, so their neighbours' counts and shares take in part of that weight.", "The empty d shell of Ca is projected on for the shares, and not for the counts.", "The d shells of Ca, Y and U are wide enough to take in part of the neighbours' states, so their weight in the filled states can be too high.", "The remaining notes are on the crystal's structure and ground state.", "With spin–orbit coupling a gap in r²SCAN+rVV10 is usually too narrow, so it needn't be nearer the real one than the gap without."], "caution": "The crystal's structure or ground state is in some doubt; see the notes after the results.", "structure": {"cell": {"a": 7.149, "b": 12.373, "c": 7.213, "beta": 109.28}, "sites": [["Ca", "2a", 0, 0, 0], ["Ca", "4g", 0, 0.3298, 0], ["Y", "4h", 0, 0.1662, 0.5], ["U", "2d", 0, 0.5, 0.5], ["As", "4i", 0.2596, 0, 0.731], ["As", "8j", 0.2368, 0.3404, 0.7325]], "relaxed_in": "r²SCAN+rVV10", "starting_structure": "a calculated one from the Alexandria database"}, "values": {"filled_shells": {"Y 4d": {"electrons_per_atom": 1.9, "centre_eV": null, "lower_mark_eV": null, "upper_mark_eV": -0.6}, "U 6d": {"electrons_per_atom": 3.0, "centre_eV": null, "lower_mark_eV": null, "upper_mark_eV": -1.1}, "U 5f": {"electrons_per_atom": 2.7, "centre_eV": -0.58, "lower_mark_eV": -1.6, "upper_mark_eV": -0.2}, "As 4s": {"electrons_per_atom": 1.6, "centre_eV": -9.45, "lower_mark_eV": -10.0, "upper_mark_eV": -8.5}, "As 4p": {"electrons_per_atom": 4.1, "centre_eV": -1.38, "lower_mark_eV": -2.7, "upper_mark_eV": -0.4}}, "shares_within_0.3_eV_of_the_valence_band_top_percent": {"As 4p": 60, "U 5f": 25, "Ca 3d": 9, "Y 4d": 3, "U 6d": 1, "the rest": 2}, "shares_within_0.3_eV_of_the_conduction_band_bottom_percent": {"U 5f": 93, "Y 4d": 3, "Ca 3d": 2, "As 4p": 1, "the rest": 1}, "shares_of_the_highest_filled_state_percent": {"As 4p": 71, "U 5f": 12, "Ca 3d": 12, "U 6d": 2, "Y 4d": 1, "the rest": 2}, "shares_of_the_lowest_empty_state_percent": {"U 5f": 87, "Y 4d": 5, "Ca 3d": 4, "U 6d": 2, "As 4p": 1, "the rest": 1}}, "ground_state": {"method": "r²SCAN+rVV10", "program": "our DFT code", "energy_above_hull_meV_per_atom": 29, "magnetic_order": "none"}, "notes_on_the_results": {"notes": ["Part of Y 4d lies far down, among the s bands, which pull its lower mark down to −8.6 eV, and can pull its centre too, which comes out at −2.11 eV, so neither is given as a value.", "Part of U 6d lies far down, among the s bands, which pull its lower mark down to −9.6 eV, and can pull its centre too, which comes out at −3.07 eV, so neither is given as a value.", "The remaining notes are on the crystal's structure and ground state.", "At its size, the gap in r²SCAN+rVV10 is typically 20 to 40% too narrow, by our tests, and can be under half the real one."]}, "run_times": {"this_property": ["Our DFT code, r²SCAN+rVV10 single point with density of states, 2 runs (12 atoms, 5×5×5 k-mesh, 800-point k-mesh for the density of states): 91 to 92 s each on 16 vCPUs (Intel Xeon).", "Of these, the runs added for the analysis of the shells (methods run: r²SCAN+rVV10) used 24 vCPU-minutes.", "Of these, the runs added for the analysis of the band edges (methods run: r²SCAN+rVV10) used 25 vCPU-minutes.", "A calculation may also rest on runs that weren't added for it."]}}